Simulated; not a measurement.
{"formula": "CoPd2O6", "space_group": "P-31m", "property": "electric field gradients and quadrupole couplings", "method": {"name": "r²SCAN+U+rVV10 (U = 2.3 eV on Co)", "program": "dft", "known_error": "In our tests on 74 crystals, none a known magnet or with a U, 83 quadrupole couplings lay typically 10% from the measured ones, but small ones can be far off, and in four salts with nearly degenerate d orbitals Fe's Mössbauer splittings were mostly 1.6 to 3 times too large."}, "notes": ["The gradients are for atoms at rest. Vzz is the tensor's principal value of largest size. A coupling is the size of eQVzz/h, for the isotope's tabulated quadrupole moment Q (Stone, IAEA, INDC(NDS)-0833, 2021).", "The gradients are those of the magnetic state, whose order, uneven filling of the orbitals or slight distortion can give a site a gradient or an asymmetry that the structure's symmetry forbids. Where it makes a site's atoms differ, the largest is given. An NQR line leaves out the hyperfine field of that order, which would split it.", "The remaining notes are on the crystal's structure and ground state.", "In our tests on oxides, the gap in r²SCAN with a U missed measured ones by 0.5 eV on average, and was about as often too wide as too narrow.", "r²SCAN+U+rVV10 can choose the wrong magnetic order, or give one to a crystal that really has none."], "caution": "The crystal's structure or ground state is in some doubt; see the notes after the results.", "values": {"sites": {"Co": {"Vzz_1e21_V_per_m2": 12.2, "asymmetry": 0.01, "Vzz_axis": "along c", "isotope": "59Co", "quadrupole_coupling_size_MHz": 124, "highest_NQR_line_MHz": 26.6}, "Pd": {"Vzz_1e21_V_per_m2": null}, "O": {"Vzz_1e21_V_per_m2": -4.92, "asymmetry": 0.08, "isotope": "17O", "quadrupole_coupling_size_MHz": 3.04, "highest_NQR_line_MHz": 0.912}}}, "structure": {"cell": {"a": 5.148, "c": 4.226}, "sites": [["Co", "1a", 0, 0, 0], ["Pd", "2c", "1/3", "2/3", 0], ["O", "6k", 0.3193, 0, 0.2248]], "relaxed_in": "r²SCAN+U+rVV10 (U = 2.3 eV on Co)", "starting_structure": "a calculated one from the Alexandria database"}, "ground_state": {"method": "r²SCAN+U+rVV10", "program": "dft", "energy_above_hull_meV_per_atom": 100, "magnetic_order": "antiferromagnetic"}, "notes_on_the_results": {"notes": ["In 10²¹ V/m², Vzz comes out as −1.78 (asymmetry 0.03) at Pd. That isn't given as a value, since it's what is left of large parts that cancel, on which our codes have disagreed.", "By Löwdin's projections, Co's d orbitals hold 7.08 electrons, and dxy + dx²−y² − (dxz + dyz)/2 − dz² is +0.30, with z along the axis of Vzz. These counts move charge from anions to cations, so they compare only between sites with like neighbours, and to about 0.03 electron. A positive imbalance makes Vzz more positive, but uneven p orbitals, which aren't counted, often outweigh it.", "The remaining notes are on the crystal's structure and ground state.", "The electrons with a U may settle in several states, and this is the lowest that a search found in this cell."]}, "run_times": {"this_property": ["r²SCAN+U+rVV10 single point with electric field gradients (18 atoms, 324 k-points, spin-polarised): 43 s on 16 vCPUs (AMD EPYC).", "r²SCAN+U+rVV10 single point (18 atoms, 324 k-points, spin-polarised): 47 s on 16 vCPUs (AMD EPYC).", "Together these used 24 vCPU-minutes."]}}